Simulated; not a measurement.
{"formula": "Zr2Pt9Sn", "space_group": "P4/mmm", "property": "electric field gradients and quadrupole couplings", "method": {"name": "r²SCAN", "program": "dft", "known_error": "These runs use's own PAW data, which differ from the ground state's."}, "notes": ["The gradients are for atoms at rest. Vzz is the tensor's principal value of largest size. A coupling is the size of eQVzz/h, for the isotope's tabulated quadrupole moment Q (Stone, IAEA, INDC(NDS)-0833, 2021). A site's number counts its element's sites in the structure's order.", "Spin–orbit coupling is left out, which can move the gradients at and beside Pt and Sn. In our tests it moved some heavy elements' by next to nothing, and Bi's in Bi₂Se₃ by over half."], "caution": "Some of these results are doubtful; see the notes after them.", "values": {"sites": {"Zr": {"Vzz_1e21_V_per_m2": 0.02}, "Pt1": {"Vzz_1e21_V_per_m2": -18.0, "asymmetry": 0.0, "Vzz_axis": "along c"}, "Pt2": {"Vzz_1e21_V_per_m2": -10.5, "asymmetry": 0.17, "Vzz_axis": "at right angles to c"}, "Pt3": {"Vzz_1e21_V_per_m2": -10.4, "asymmetry": 0.0, "Vzz_axis": "along c"}, "Pt4": {"Vzz_1e21_V_per_m2": -14.3, "asymmetry": 0.14, "Vzz_axis": "at right angles to c"}, "Sn": {"Vzz_1e21_V_per_m2": 1.84, "asymmetry": 0.0}}}, "structure": {"cell": {"a": 4.022, "c": 12.085}, "sites": [["Zr", "2g", 0, 0, 0.3335], ["Pt", "1c", 0.5, 0.5, 0], ["Pt", "2e", 0, 0.5, 0.5], ["Pt", "2h", 0.5, 0.5, 0.334], ["Pt", "4i", 0, 0.5, 0.1702], ["Sn", "1a", 0, 0, 0]], "relaxed_in": "r²SCAN", "starting_structure": "a calculated one from the Alexandria database"}, "ground_state": {"method": "r²SCAN", "program": "dft", "energy_above_hull_meV_per_atom": 0, "magnetic_order": "none"}, "notes_on_the_results": {"notes": ["By Löwdin's projections in the DFT code, Pt1's d orbitals hold 9.09 electrons, and dxy + dx²−y² − (dxz + dyz)/2 − dz² is −0.01, with z along the axis of Vzz; Pt2's d orbitals hold 8.99 electrons, and dxy + dx²−y² − (dxz + dyz)/2 − dz² is −0.02, with z along the axis of Vzz; Pt4's d orbitals hold 9.03 electrons, and dxy + dx²−y² − (dxz + dyz)/2 − dz² is −0.02, with z along the axis of Vzz. These counts move charge from anions to cations, so they compare only between sites with like neighbours, and to about 0.03 electron. A positive imbalance makes Vzz more positive, but uneven p orbitals, which aren't counted, often outweigh it.", "The gradient at Pt1, Pt2, Pt3 and Pt4 is what is left of large parts that cancel.", "At Zr and Sn, a coarser mesh of k-points may change the gradient by up to a quarter, or by 0.04 × 10²¹ V/m² where it is small.", "We haven't compared a gradient at Pt1, Pt2, Pt3 and Pt4 with measurement, so the known error doesn't cover it.", "At Zr the asymmetry comes out as 0.00, and 91Zr's coupling and highest NQR line as 0.09 and 0.027 MHz. Only Vzz is given as a value, and it shows only that the gradient is near zero, since in a metal so small a one may be mostly the k-mesh's noise."]}, "run_times": {"this_property": ["r²SCAN single point with electric field gradients (12 atoms, 968 k-points): 1.7 min on 4 vCPUs (Intel Xeon).", "r²SCAN single point with electric field gradients on a coarser k-mesh as a check (12 atoms, 432 k-points): 36 s on 4 vCPUs (Intel Xeon).", "r²SCAN single point (12 atoms, 432 k-points): 36 s on 4 vCPUs (AMD EPYC).", "Together these used 12 vCPU-minutes."]}}